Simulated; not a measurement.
{"formula": "Tl3Np2VSe6", "space_group": "C2/m", "property": "plasma frequency and Fermi velocity", "method": {"name": "r²SCAN+rVV10", "program": "The DFT code and BoltzTraP2 26.3.1", "known_error": "In our tests on 28 metals, its plasma frequencies missed the measured ones by 13% in the median and were mostly too high, most of all in the magnets Fe and FeSn, at 1.7 and 2.6 times the measured."}, "notes": ["BoltzTraP2 interpolated the bands from 4172 irreducible k-points. The sums over the Fermi surface are at 300 K, without spin–orbit coupling. The plasma frequency is Drude's, unscreened. All electrons are taken to have one mean free path λ, which isn't calculated. Correlations that make electrons heavier are left out.", "In reality an actinide's 5f bands are much changed by spin–orbit coupling and by correlation, which are left out, so these figures are only a rough guide wherever those bands reach the Fermi level.", "These are the figures of the magnetic order that is given, and can change much with that order.", "The remaining notes are on the crystal's structure and ground state.", "A partly filled 5f shell has several states in r²SCAN, and a calculation can end in one that is up to 0.1 eV per atom above the lowest, with another gap and another ranking of the magnetic orders.", "The ground state's moments on neptunium are the spins alone, without the orbital moments that spin–orbit coupling brings. The real moments on neptunium, and their order, may be quite different, or they may vanish.", "r²SCAN puts the filled 5f levels of neptunium too high and the empty ones too low, which can close a gap, and then makes its magnetic order unreliable.", "The ground state's two gaps alone don't show whether spin–orbit coupling has inverted the bands.", "r²SCAN+rVV10 can give a metal moments that are too large, or that the real one lacks, and can choose the wrong order."], "caution": "Some of these results are doubtful; see the notes after them.", "structure": {"cell": {"a": 7.093, "b": 12.165, "c": 8.039, "beta": 106.63}, "sites": [["Tl", "2a", 0, 0, 0], ["Tl", "4g", 0, 0.3282, 0], ["Np", "4h", 0, 0.1669, 0.5], ["V", "2d", 0, 0.5, 0.5], ["Se", "4i", 0.255, 0, 0.7065], ["Se", "8j", 0.2244, 0.343, 0.7005]], "relaxed_in": "r²SCAN+rVV10", "starting_structure": "a calculated one from the Alexandria database"}, "values": {"plasma_frequency_eV": 0.38, "rms_fermi_velocity_1e5_m_per_s": 1.17, "resistivity_times_mean_free_path_1e-16_ohm_m2": 435, "lowest_plasma_frequency_eV": 0.2, "highest_plasma_frequency_eV": 0.55, "resistivity_times_mean_free_path_along_best_axis_1e-16_ohm_m2": 241, "resistivity_times_mean_free_path_along_worst_axis_1e-16_ohm_m2": null, "spin_polarisation_of_current_percent": 100}, "ground_state": {"method": "r²SCAN+rVV10", "program": "dft", "energy_above_hull_meV_per_atom": 33, "magnetic_order": "ferromagnetic", "kind_of_order_is_decided_in_this_method": false}, "notes_on_the_results": {"notes": ["The plasma frequency is 0.55 eV at 2° from a, 0.31 along b and 0.20 at 2° from the normal to the ab plane, with a root mean square of 0.38.", "The resistivity times λ is 241 × 10⁻¹⁶ Ω m² along a, 512 along b and 1300 normal to the ab plane, with a harmonic mean of 435. A product of over 999 isn't given as a value, since it is only rough, and the k-mesh's noise can make it far too low.", "The mean plasma frequency is 0.38 eV for the majority spin and 0.00 eV for the minority spin, which add in squares. In these sums the two spins have 0.11 and 0.00 states per eV and atom. With one relaxation time, the current's spin polarisation is 100%, in favour of the majority spin.", "In this method it has few carriers, whose number rests on a slight overlap of the bands, so these figures are only rough.", "The remaining notes are on the crystal's structure and ground state.", "The magnetic order is undecided, since the lowest states are too close to rank with confidence.", "The ground state's bands, in r²SCAN+rVV10, touch or overlap only slightly, and that functional can close a real gap."]}, "run_times": {"this_property": ["r²SCAN+rVV10 single point with band energies, 17 runs (12 atoms, 288 k-points, spin-polarised): from 1.8 min (bands at 320 k-points) to 13 min (bands at 596 k-points) on 16 vCPUs, summing to 1.7 h.", "BoltzTraP2, band interpolation and Boltzmann transport, 4 runs (12 atoms, 5 bands): from 3 s (191 irreducible k-points) to 9 s (1,430 irreducible k-points) on 4 vCPUs (Intel Xeon), summing to 21 s.", "BoltzTraP2, band interpolation and Boltzmann transport (12 atoms, 5 bands, 4,172 irreducible k-points): 32 s on 32 vCPUs (Intel Xeon).", "Together these used 28 vCPU-hours."]}}